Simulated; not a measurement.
{"formula": "Zr3N4", "space_group": "Pnma", "property": "point defect", "of": {"defect": "P on N's site", "site": ["N", "4c", 0.3567, 0.25, 0.4819]}, "method": {"name": "DD-RSH-CAM supercell at one k-point, with the atoms held where r²SCAN left them after a search in PBEsol, and corrected for its size", "program": "VASP 6.6.1, with our DFT code for the band gap and the permittivities, and pydefect 0.10.1 for the correction", "known_error": "This sort of defect wasn't checked systematically, but donors' levels deeper than 0.1 eV were 0.4 eV from measured ones on average, and anion vacancies' 0.2 eV."}, "notes": ["VASP then ran DD-RSH-CAM on three of the defect's structures and on the perfect cell, with the atoms held. Those are the states that were stable in r²SCAN or might become so, and the hybrid hasn't tested any other charge. The valence-band top is the perfect cell's highest level, moved by r²SCAN's step from its k-point to the true top, and the gap of 2.0 eV is DD-RSH-CAM's by our DFT code. DD-RSH-CAM's share of exact exchange falls from 100% at short range to 10% at long range, which is the inverse of the crystal's electronic permittivity, and is half way between at 0.3 Å. Where a band edge is made of d levels whose shell isn't full, DD-RSH-CAM's gap can be far too wide: by 1 to 3 eV in the monoxides from MnO to NiO (Liu et al., 2020, J. Phys.: Condens. Matter 32, 015502). In our tests it is 0.7 eV too wide in TiO₂, whose shell is empty, and in LiCoO₂, whose cobalt has no moment, it is 6.5 eV where HSE06 gives 4.2.", "An electron that might trap itself beside it wasn't sought. Only the nearest neighbours are listed, so longer bonds may be left out.", "The remaining notes are on the crystal's structure and ground state.", "The gap in r²SCAN is typically 20 to 30% too narrow, by our tests."], "structure": {"cell": {"a": 9.797, "b": 3.282, "c": 10.817}, "sites": [["Zr", "4c", 0.0691, 0.25, 0.1249], ["Zr", "4c", 0.1069, 0.25, 0.5935], ["Zr", "4c", 0.2308, 0.25, 0.8529], ["N", "4c", 0.006, 0.25, 0.7745], ["N", "4c", 0.2624, 0.25, 0.2151], ["N", "4c", 0.3567, 0.25, 0.4819], ["N", "4c", 0.397, 0.25, 0.9723]], "relaxed_in": "r²SCAN", "starting_structure": "a calculated one from the Materials Project"}, "values": {"host_band_gap_eV": 1.97, "stable_charges": [2, 0], "transition_levels": [{"charges": "+2/0", "above_valence_band_eV": 0.46, "below_conduction_band_eV": 1.51}]}, "ground_state": {"method": "r²SCAN", "program": "our DFT code", "energy_above_hull_meV_per_atom": 0, "magnetic_order": "none"}, "notes_on_the_results": {"notes": ["Charges from +2 to −2 were calculated, in a supercell of 84 atoms whose images lie 9.8 Å apart. There, at one mean-value k-point, away from Γ, VASP relaxed 16 defect structures with PBEsol, and then, with r²SCAN, the best at each charge that the defect held. A relaxation stops, often at its first step in the second functional, once it is predicted to gain under 4 meV more in the first or 8 meV in the second, and that gain is counted. One that runs out of steps may have up to 50 meV left. The size correction (after Kumagai and Oba) uses a static permittivity of 46 to 70 by axis. Of three sites it is on the one that is lowest at a charge of 0, by 0.57 and 2.09 eV in PBEsol. Its other charges were started only there, and on another site its levels may differ. Of the four sites that N has, only three were calculated.", "As the Fermi level rises through the gap, the defect's charge goes from +2 to 0. (+2/0) lies 0.46 eV above the valence-band top and 1.51 eV below the conduction-band bottom. It takes more than one electron at once (negative U), and there the charge +1 lies 0.26 eV higher. No negative state was found to be stable in the gap.", "Counting from the valence-band top, the study from r²SCAN's energies, in HSE06's gap of 2.0 eV, has (+2/0) at 0.41 eV. That puts (+2/0) 1.58 eV below HSE06's conduction-band bottom.", "At a charge of 0, it has 6 Zr at 2.53 to 2.66 Å and 2 N at 2.92 Å, where N had 6 Zr at 2.32 to 2.73 Å and 2 N at 2.98 Å. At a charge of +2, it has 1 N at 1.83 Å and 3 Zr at 2.47 to 2.57 Å, where N had 6 Zr at 2.32 to 2.73 Å (of which 3 Zr are now 2.66 to 2.89 Å away), and lies 0.5 Å off the site."]}, "run_times": {"this_property": ["Our DFT code, r²SCAN DFPT permittivity and Born charges with their ground state (28 atoms, 84 k-points, further k-points of its own for the field's response): 59 s on 16 vCPUs (AMD EPYC).", "Our DFT code, RPA@r²SCAN dielectric matrix at one q-point with its ground state (28 atoms, 3 k-points, 1,451 empty bands, 150 eV screening cutoff): 42 s on 16 vCPUs (AMD EPYC).", "Our DFT code, DD-RSH-CAM single point (28 atoms, 48 k-points): 4.2 min on 16 vCPUs (AMD EPYC).", "Our DFT code, DD-RSH-CAM's screened stand-in single point with band energies (28 atoms, 48 k-points, bands at 1 k-point): 4.5 min on 16 vCPUs (AMD EPYC).", "Our DFT code, r²SCAN single point (28 atoms, 32 k-points): 14 s on 4 vCPUs (AMD EPYC).", "Our DFT code, HSE06 single point with band energies (28 atoms, 48 k-points, bands at 1 k-point): 4.0 min on 16 vCPUs (AMD EPYC).", "Our DFT code, r²SCAN single point with band energies (28 atoms, 81 k-points, bands at 4 k-points): 9 s on 16 vCPUs (AMD EPYC).", "Our DFT code, r²SCAN DFPT Γ-point phonons, permittivity and Born charges with their ground state (28 atoms, 84 k-points, further k-points of its own for the field's response): 3.0 min on 16 vCPUs (AMD EPYC).", "pydefect, finite-size charge corrections, 18 runs: 2 to 4 s each on 4 vCPUs (AMD EPYC), summing to 50 s.", "Its runs, timed or not, include those on the perfect crystal, and the semilocal search for the defect's structures."]}}